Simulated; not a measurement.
{"formula": "La3Ga4Cl", "space_group": "I4/mcm", "property": "Seebeck coefficient against doping and temperature", "of": {"carriers": "electrons"}, "method": {"name": "Boltzmann equation at a constant relaxation time, on HSE06's bands with spin–orbit coupling, as our own script fitted them to its levels and r²SCAN's", "program": "The DFT code and BoltzTraP2 26.3.1", "known_error": "In our tests on five undoped semimetals at 300 K, it had the wrong sign in two, and missed the measured coefficients by 8 to 79 μV/K, while it gave another, Fe₂VAl, a false gap of about 1 eV. In later tests with the DFT code on ScAs and WSi₂, whose bands overlap by over 1 eV, it had the right signs, and missed their small coefficients by up to 7 μV/K. Our only test on a doped crystal whose bands overlap by over 0.1 eV in r²SCAN was Cu₃SbSe₄, which is really a semiconductor, and there it missed measured coefficients by up to 370 μV/K."}, "notes": ["Each mass is that of one parabolic band with as many electrons and the same conductivity or Seebeck coefficient. Those are of the electrons alone, and count the undoped crystal's own among them.", "The values without an axis are for grains of all orientations side by side.", "While one sign of carrier conducts, the coefficient depends on how the relaxation time changes with energy, and not on its length. The second set of values has scattering in proportion to the density of states, which in doped crystals missed measurements by more, nearly always falling short, and sometimes had the wrong sign. Among undoped semimetals it had the measured sign in CoSi, NbP, NbAs, TaAs and ScAs, but on r²SCAN's bands not in Fe₂VAl.", "Doping only moves the Fermi level in the static crystal's bands, which is crude at 10²¹ per cm³. Phonon drag and polarons are left out, and whether the crystal can be so doped or so heated isn't calculated."], "caution": "Some of these results are doubtful; see the notes after them.", "structure": {"cell": {"a": 8.197, "c": 11.419}, "sites": [["La", "4a", 0, 0, 0.25], ["La", "8h", 0.1606, 0.6606, 0], ["Ga", "16l", 0.1427, 0.6427, 0.2998], ["Cl", "4c", 0, 0, 0]], "relaxed_in": "r²SCAN", "starting_structure": "a measured one from the Crystallography Open Database"}, "values": {"net_doping_per_cm3": [1e+18, 1e+19, 1e+20, 1e+21], "seebeck_coefficient_microvolt_per_K": {"300 K": [-4, -4, -4, 0], "600 K": [-3, -3, -3, 4], "900 K": [1, 1, 1, 9]}, "seebeck_coefficient_with_scattering_by_density_of_states_microvolt_per_K": {"300 K": [14, 14, 13, 8], "600 K": [20, 20, 20, 23], "900 K": [23, 23, 24, 31]}, "seebeck_coefficient_by_axis_microvolt_per_K": {"a": {"300 K": [4, 5, 5, 7], "600 K": [10, 10, 10, 16], "900 K": [16, 16, 17, 23]}, "c": {"300 K": [-17, -17, -17, -9], "600 K": [-22, -22, -22, -10], "900 K": [-22, -22, -21, -10]}}, "conductivity_over_relaxation_time_1e18_per_ohm_m_s": {"300 K": [160, 160, 160, 160], "600 K": [160, 160, 160, 160], "900 K": [150, 150, 150, 150]}, "conductivity_over_relaxation_time_by_axis_1e18_per_ohm_m_s": {"a": {"300 K": [140, 140, 140, 130], "600 K": [140, 140, 140, 130], "900 K": [140, 140, 140, 130]}, "c": {"300 K": [190, 190, 190, 230], "600 K": [190, 190, 190, 210], "900 K": [180, 180, 190, 200]}}, "undoped_seebeck_coefficient_microvolt_per_K": {"300 K": -4, "600 K": -3, "900 K": 1}, "undoped_seebeck_coefficient_with_scattering_by_density_of_states_microvolt_per_K": {"300 K": 14, "600 K": 20, "900 K": 23}, "undoped_seebeck_coefficient_by_axis_microvolt_per_K": {"a": {"300 K": 4, "600 K": 10, "900 K": 16}, "c": {"300 K": -17, "600 K": -22, "900 K": -22}}, "undoped_conductivity_over_relaxation_time_1e18_per_ohm_m_s": {"300 K": 160, "600 K": 160, "900 K": 150}, "undoped_conductivity_over_relaxation_time_by_axis_1e18_per_ohm_m_s": {"a": {"300 K": 140, "600 K": 140, "900 K": 140}, "c": {"300 K": 190, "600 K": 190, "900 K": 180}}, "undoped_carriers_of_each_sign_per_cm3": {"300 K": 9.2e+20, "600 K": 9.7e+20, "900 K": 1e+21}, "fermi_level_above_the_conduction_band_bottom_eV": {"300 K": [0.42, 0.42, 0.43, 0.51], "600 K": [0.42, 0.42, 0.43, 0.51], "900 K": [0.41, 0.41, 0.42, 0.5]}, "conductivity_mass_in_electron_masses": {"300 K": [0.32, 0.32, 0.33, 0.42], "600 K": [0.35, 0.35, 0.36, 0.45], "900 K": [0.4, 0.4, 0.41, 0.51]}, "seebeck_mass_in_electron_masses": {"300 K": [0.96, 0.96, 0.96, 0.72], "600 K": [0.85, 0.85, 0.84, 0.61], "900 K": [0.76, 0.76, 0.75, 0.58]}, "highest_power_factor_over_relaxation_time_1e10_W_per_m_K2_s": {"300 K": 0.26, "600 K": 0.16}, "doping_at_that_power_factor_per_cm3": {"300 K": 1e+17, "600 K": 1e+17}, "seebeck_coefficient_at_that_power_factor_microvolt_per_K": {"300 K": -4, "600 K": -3}, "overlap_of_these_bands_eV": 0.9}, "ground_state": {"method": "r²SCAN", "program": "dft", "energy_above_hull_meV_per_atom": 0, "magnetic_order": "none"}, "notes_on_the_results": {"notes": ["The bands are r²SCAN's, corrected by a fit to HSE06's own levels at 58 k-points. Near the edges the fit misses a point that is left out of it by about 18 meV, on average.", "The bands have an overlap of 0.90 eV, against an overlap of 0.67 eV in r²SCAN with spin–orbit coupling. A narrow gap or an overlap can change much with the method, and these results with it. HSE06 was made self-consistent on a thin k-mesh, which can widen a narrow gap by about 0.05 eV. HSE06 places f bands only roughly, so these results would be unreliable if the narrow f bands of La lay near a band edge, which this calculation doesn't tell.", "Within 0.3 eV of their bottom, the conduction bands have minima at a point near k = (0.5, 0.5, 0.19) (4 valleys) and at a point near k = (0.35, 0, 0.1) (4 valleys, 0.16 eV higher). Here k is in the reciprocal axes of the conventional cell. Valleys with a barrier of under 15 meV between them count as one.", "BoltzTraP2 interpolated the bands from 611 k-points that symmetry leaves distinct, and misses further points in and around the overlap by about 10 meV.", "If the real crystal has a gap, even HSE06 may leave it too narrow or closed, since the structure was relaxed without one, which can move the bonds that set it.", "The undoped crystal's own electrons and holes change the coefficient by 10 μV/K or more up to 10²¹ per cm³ at 300 K, up to 10²¹ at 600 K and up to 10²¹ at 900 K, and the second set's often at heavier doping and lower temperature too. Those values, of which some even have their sign reversed, hang on the overlap, and on giving electrons and holes the same relaxation time.", "The undoped values hang on the overlap, and the coefficient above all on the assumption that electrons and holes have the same relaxation time. At 300 and 600 K the two sets disagree even in its sign, so the bands alone don't settle it.", "The highest power factor is sought among the dopings of 10¹⁷ to 10²¹ per cm³ that give the coefficient the carriers' own sign, and leave the Fermi level within 0.5 eV of the overlap. At 300 and 600 K it is still rising at one of those limits. At 900 K there is no such doping. At 300 and 600 K its coefficient is under 100 μV/K in size, so the carriers' own conduction of heat would leave a poor thermoelectric."]}, "run_times": {"this_property": ["r²SCAN+SOC single point with band energies, 14 runs (16 atoms, 5×5×5 k-mesh): from 33 s (bands at 4 k-points) to 1.9 min (bands at 63 k-points) on 16 vCPUs, summing to 17 min.", "Gaussian-process model of a hybrid's correction to the bands, 5 runs: 2 to 3 s each on 4 vCPUs (AMD EPYC), summing to 13 s.", "HSE06+SOC single point with band energies, 4 runs (16 atoms, 2×2×2 k-mesh, light settings): from 66 s (bands at 12 k-points) to 3.7 min (bands at 18 k-points) on 32 vCPUs, summing to 8.2 min.", "BoltzTraP2, band interpolation and Boltzmann transport (16 atoms, 19 bands, 611 irreducible k-points): 16 s on 4 vCPUs (AMD EPYC).", "BoltzTraP2, band interpolation and search for valleys (16 atoms, 19 bands, 611 irreducible k-points): 10 s on 4 vCPUs (AMD EPYC).", "Together these used 9.1 vCPU-hours."]}}